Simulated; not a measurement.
{"material": "amorphous Hf₆₀La₃₀Si₁₀ oxide", "nominal_atomic_percent": {"Hf": 21.05, "La": 10.53, "O": 64.91, "Si": 3.51}, "how_its_cells_were_made": "The learned potential PET-MAD-S 1.6 cooled 6 melts of about 99 atoms (starting temperature 4100 to 4500 K) at 91 to 99 K/ps, with its pressure corrected to DFT's, to 45% of their starting temperature, and then to 300 K in a few ps. VASP, in r²SCAN+rVV10 without spin, then relaxed each glass's atoms and volume at 0 K. Springs kept the hot anions from pairing. So fast a quench leaves more disorder than a real glass has, and the composition may really crystallise or unmix.", "cell": "Number 1 of 6. One cell's values scatter about the glass's.", "atoms_in_the_cell": {"Hf": 21, "La": 10, "O": 65, "Si": 4}, "structure": {"method": "A learned potential's quench, last relaxed in r²SCAN+rVV10 by our DFT code.", "cubic_cell_side_angstrom": 11.191, "positions_angstrom": {"Hf": [[8.73, 10.46, 6.52], [5.41, 4.93, 4.56], [9.85, 5.7, 9.86], [8.82, 2.76, 0.82], [3.68, 2.25, 10.89], [3.74, 2.18, 3.19], [10.98, 7.42, 6.1], [6.99, 2.02, 4.23], [1.67, 6.83, 10.88], [4.11, 2.95, 6.84], [4.65, 8.02, 3.85], [1.51, 3.87, 8.79], [0.57, 1.15, 10.27], [7.76, 7.25, 5.65], [4.61, 4.93, 1.32], [0.94, 11.04, 7.34], [6.86, 1.26, 9.03], [6.84, 8.48, 8.49], [9.34, 4.73, 4.08], [1.58, 4.38, 5.02], [10.5, 8.76, 9.03]], "La": [[6.27, 0.38, 1.27], [11.14, 1.0, 3.75], [3.45, 6.68, 7.3], [5.45, 10.92, 6.26], [0.87, 4.02, 1.57], [4.0, 10.08, 9.52], [9.96, 8.27, 2.04], [2.2, 9.97, 1.5], [9.52, 2.72, 7.13], [6.35, 4.85, 9.17]], "O": [[0.14, 10.46, 2.19], [9.36, 8.68, 5.62], [7.19, 6.69, 7.46], [5.41, 1.62, 7.59], [9.93, 3.42, 2.49], [0.2, 5.36, 11.01], [0.61, 1.76, 8.32], [6.99, 9.09, 6.48], [2.57, 0.31, 3.28], [1.36, 10.83, 5.34], [8.64, 4.42, 10.89], [4.94, 6.83, 5.41], [6.23, 10.49, 8.51], [2.38, 8.65, 10.58], [7.99, 9.98, 2.27], [10.89, 3.91, 5.2], [6.28, 8.8, 10.59], [0.31, 7.87, 4.11], [3.5, 1.24, 5.47], [0.44, 9.03, 7.29], [7.57, 0.36, 5.27], [1.6, 2.72, 3.61], [8.77, 9.32, 8.4], [0.11, 10.61, 9.32], [2.14, 5.79, 9.12], [7.56, 3.14, 8.48], [1.61, 5.6, 3.33], [9.51, 6.12, 5.67], [3.86, 9.77, 4.93], [9.78, 6.15, 2.76], [4.82, 8.17, 8.31], [7.37, 5.48, 4.5], [5.73, 6.2, 0.09], [4.1, 1.14, 1.43], [10.41, 6.92, 8.17], [8.6, 2.96, 4.94], [7.49, 7.61, 1.46], [7.65, 2.0, 2.3], [8.47, 0.72, 7.94], [5.87, 3.13, 5.48], [10.36, 0.45, 6.11], [4.78, 4.78, 7.34], [7.87, 6.93, 9.99], [5.37, 9.19, 2.21], [1.02, 7.58, 1.61], [3.2, 3.4, 1.55], [2.31, 0.41, 10.83], [5.15, 3.67, 10.96], [10.65, 4.25, 8.67], [10.55, 7.73, 10.73], [2.77, 8.09, 3.25], [7.77, 1.43, 10.87], [5.42, 3.67, 2.88], [5.14, 0.9, 10.29], [1.47, 6.27, 5.98], [2.84, 10.78, 7.68], [4.87, 6.22, 2.92], [3.39, 2.86, 8.85], [2.07, 3.68, 6.87], [3.59, 3.95, 4.82], [10.54, 1.83, 0.46], [6.83, 8.18, 3.96], [1.6, 2.94, 10.63], [5.38, 0.94, 3.66], [2.92, 5.83, 0.73]], "Si": [[2.85, 11.06, 4.81], [6.81, 7.39, 11.18], [6.94, 8.8, 2.47], [1.43, 7.2, 3.16]]}}, "density": {"method": "The volume that VASP's r²SCAN+rVV10 gave after the learned potential's quench.", "known_error": "It was 4% from the measured density (root mean square) in 45 oxide glasses and dense films.", "g_per_cm3": 7.45}, "thermal_conductivity": {"method": "Calculated by the harmonic theory of Allen and Feldman, in r²SCAN+rVV10 without spin, by our plane-wave PAW DFT code. That relaxed the cell's atoms again at its volume, to 0.003 eV/Å, and found its force constants by perturbation theory, at 500 eV and Γ. They were interpolated to 4×4×4 wavevectors, with the long-ranged forces of the Born charges. A mode's diffusivity sums its couplings to the others by the heat flux, and we gave that sum's delta function a Gaussian's standard deviation of 1 meV, which is four spacings of the lower half of the modes. The modes have Bose–Einstein statistics, and the structure is frozen at every temperature. Anharmonicity, the long free paths of sound waves, any electrons' heat and a film's interfaces are left out.", "known_error": "It usually reads low, and it failed its check on films. For about 55 bulk oxide glasses at room temperature, it gave a median 0.8 of the measured value, and 0.65 to 1.1 for eight in ten. About a quarter of those were measured as diffusivities, which we multiplied by our own heat capacities. For 19 oxide and nitride films the median was 0.8 too, but that range was 0.5 to 1.6, and it predicted the changes between one laboratory's films no better than assuming none. In–Zn and In–Ga–Zn oxides read 0.45 to 0.75, and no oxide of Hf or Zr could be checked. Other temperatures are nearly unchecked, and the cold values can be much lower still, as Si₃N₄'s was at 100 K.", "cautions": ["Some of these results are doubtful; see the notes after them."], "at_300_k_w_per_m_k": 0.763, "along_x_y_and_z_at_300_k_w_per_m_k": [0.756, 0.748, 0.785], "by_temperature_w_per_m_k": {"100 K": 0.413, "150 K": 0.548, "200 K": 0.646, "250 K": 0.715, "300 K": 0.763, "400 K": 0.824, "500 K": 0.857, "600 K": 0.877}, "notes_on_the_results": {"cautions": ["In this cell, some interpolated modes away from Γ are imaginary, and are left out."]}}, "dielectric_response": {"method": "Perturbation theory in r²SCAN+rVV10 by our DFT code, on a shifted 2×2×2 mesh, with the ions' part from the harmonic modes at Γ. One soft mode can dominate that part in a cell.", "known_error": "These weren't themselves checked against measurements. In 356 oxide cells both constants were a median 2% above those of a method in VASP, whose static constant erred by about 25% against measured oxides. That one was 1.6 to 1.8 times too high for five of nine films with much La or Zr, and only 0.4 to 0.6 of the four highest measured constants, those of Nb₂O₅, SrTa₂O₆, LaLuO₃ and a bismuth borate.", "electronic_dielectric_constant": 3.97, "static_dielectric_constant": 21.0, "mean_born_charges_e": {"Hf": 4.87, "La": 4.18, "O": -2.42, "Si": 3.3}}, "run_times": ["r²SCAN+rVV10 relaxation, perturbation theory with a field and Allen–Feldman sums in our DFT code (100 atoms): 812 s on 16 vCPUs (AMD EPYC)."]}